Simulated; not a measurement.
{"formula": "TlCuCdS2", "space_group": "P2/c", "property": "refractive index and optical absorption", "method": {"name": "r²SCAN+rVV10 by independent particles, moved to HSE06's gap, without excitons, local fields, phonons or spin–orbit coupling", "program": "dft", "known_error": "In our tests on 54 crystals with direct gaps over 1.2 eV, it missed the refractive index measured below the gap by 3% on average, while Abbe numbers were about a quarter too high, and absorption near the edge was often only half the measured."}, "notes": ["If p, d or f levels of Tl form a band edge, spin–orbit coupling mixes them, which can brighten a weak or forbidden transition, though not one that parity forbids, and can shrink the spread between polarisations.", "The onsets share the error of HSE06's gap. In our tests on 80 compounds of Cu or Ag, HSE06 missed the measured gap by 0.35 eV on average, and was usually too narrow.", "Coordinates of k are in the reciprocal axes of the conventional cell.", "The remaining notes are on the crystal's structure and ground state.", "r²SCAN+rVV10 puts Cu's and Ag's filled d levels too high, so such a compound's gap is typically 0.6 to 1.1 eV too narrow, and can close.", "With spin–orbit coupling a gap in r²SCAN+rVV10 is usually too narrow, so it needn't be nearer the real one than the gap without."], "caution": "Some of these results are doubtful; see the notes after them.", "structure": {"cell": {"a": 7.003, "b": 5.202, "c": 6.892, "beta": 105.94}, "sites": [["Tl", "2e", 0, 0.2948, 0.25], ["Cu", "2b", 0.5, 0.5, 0], ["Cd", "2f", 0.5, 0.9858, 0.25], ["S", "4g", 0.2683, 0.222, 0.942]], "relaxed_in": "r²SCAN+rVV10", "starting_structure": "a calculated one from the Alexandria database"}, "values": {"refractive_index_at_long_wavelengths": 2.62, "electronic_permittivity": 6.85, "refractive_index_at_589_nm": 2.89, "refractive_index_at_589_nm_by_polarisation": {"at 45° from c": 2.74, "along b": 2.86, "at 29° from a": 3.06}, "birefringence_at_long_wavelengths": 0.196, "birefringence_at_589_nm": 0.314, "abbe_number": null, "onset_of_direct_absorption_at_1_per_μm_eV": 2.6, "onset_above_band_gap_eV": 0.6, "onset_of_direct_absorption_at_10_per_μm_eV": 2.93, "direct_absorption_at_589_nm_per_μm": 0, "efficiency_of_an_ideal_solar_cell_0.5_μm_thick_by_direct_absorption_percent": 7.7}, "ground_state": {"method": "r²SCAN+rVV10", "program": "dft", "energy_above_hull_meV_per_atom": 72, "magnetic_order": "none"}, "notes_on_the_results": {"notes": ["Every transition is moved up by 0.52 eV, which makes the least direct gap 2.58 eV, as in HSE06. The band gap in HSE06 is 2.00 eV, and without phonons nothing is absorbed between the two.", "The transition across r²SCAN+rVV10's least direct gap, at a point near k = (0.14, 0.38, −0.24), is weak: its Kane energy 2|p|²/m is 0.77 eV, as a mean over polarisations. The first transition at that point whose mean Kane energy is 1 eV or more lies 0.56 eV higher.", "Some polarisation reaches 1 per μm at 2.58 eV, and at 2.88 eV all of them do, a spread of 0.30 eV. The first polarisation lies along b and the last at 46° from a, 90° apart.", "Up to 10 eV, the mean ε₂, smoothed by 0.1 eV, has a peak of 9.9 at 5.4 eV.", "The mean index rises by 0.3501 from 656 to 486 nm, for an Abbe number of 5.4, which doesn't count, since the crystal absorbs at or near those wavelengths.", "Sunlight (AM1.5G) offers 14.7 mA/cm² above the band gap of 2.00 eV, of which a film 500 nm thick on a mirror, with no reflection at its front, absorbs 5.0 by direct transitions. With only the radiative loss of a perfect absorber with that gap, a film's efficiency would be 7.7%. With so indirect a gap a real film also absorbs with a phonon's help, as silicon does, and could be far more efficient.", "Spin–orbit coupling, which is left out, narrows the least direct gap by 0.11 eV, and may move the onsets by as much."]}, "run_times": {"this_property": ["HSE06 single point with band energies (10 atoms, 48 k-points, bands at 7 k-points): 20 s on 16 vCPUs (Intel Xeon).", "r²SCAN+rVV10 single point with independent-particle optics (10 atoms, 72 k-points, 36-point k-mesh for the optics, 109 bands, k·p interpolation between the k-points): 87 s on 4 vCPUs (Intel Xeon).", "r²SCAN+rVV10 single point with independent-particle optics (10 atoms, 72 k-points, 1 k-point for the optics, 18 empty bands): 44 s on 4 vCPUs (Intel Xeon).", "Together these used 14 vCPU-minutes."]}}